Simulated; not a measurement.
{"property": "capture of carriers at a defect's level", "host": "zinc-blende ZnTe", "formula": "ZnTe", "space_group": "F-43m", "defect": "a vacancy of Te", "symbol": "v_Te", "level": "(+1/0)", "series": ["Capture at the levels of v_Te in zinc-blende ZnTe", "Capture at the (+1/0) level of v_Te in zinc-blende ZnTe, alone and with a neighbouring defect", "Capture at the (+1/0) level of defects on a site of Te in zinc-blende ZnTe", "Capture at the (+1/0) level of a vacancy on an anion's site, in several hosts"], "method": "Every value is calculated by DFT, and not measured, in our plane-wave PAW DFT code. Each is under its method's name: the screened hybrid HSE06; DD-r²SCAN, which is r²SCAN with a share of 1/ε∞ = 0.127 of unscreened exact exchange; the middle-range hybrid HISS; or plain r²SCAN, whose gap is too narrow. The cell has 216 sites, on r²SCAN's lattice, with one mean-value k-point and smooth cutoffs centred on 330 eV (HSE06 and HISS) and 540 eV (DD-r²SCAN and r²SCAN). The defect's runs and the band edges take large frozen cores for Te. Each charge's start came from a search of many sites, shapes and spins in r²SCAN and HSE06, on an earlier build. HSE06 relaxed those starts. To find two states that a downhill path joins, one charge's structure is then given the other charge and relaxed. Each method relaxed both states at those spins, and followed each along the line through the minima, with closed shells kept unpolarised. Lower electronic states were searched for at both minima's structures, and not at the other points. The points take a looser SCF tolerance than the default, which moved a test's energy by under 0.2 meV. Where the carrier leaves its orbital on the defect, the difference of the two curves is extended as a straight line. Levels have Kumagai and Oba's correction (Phys. Rev. B 89, 195205), and count from that method's own band edges. The ions beyond the cell are added, as a second vibration that a point charge displaces, to the relaxation energies, Huang–Rhys factors, light, barriers and cross-sections. Cross-sections follow Alkauskas, Yan and Van de Walle (Phys. Rev. B 90, 075202), on each method's anharmonic curves. All take HSE06's electron–phonon coupling with the bands within 26 meV of the edge, uncorrected for the cell's charge, and a point charge's Sommerfeld factor at HSE06's harmonic mean mass. That analysis is by our own code. There is no spin–orbit coupling, dispersion term, vibrational entropy or narrowing of the gap by vibrations.", "lab_check": {"result": "This kind missed most of the marks that were set before it was compared with measurements. Only its levels passed. The figures are HSE06's, mostly for Si, Ge and GaN, and no gate oxide or silicon nitride was checked.", "levels": "Passed in HSE06 and DD-r²SCAN, and missed in the other two. 55 of 57 were found, and missed by 0.13 eV on average (10% of the gap), and by up to 0.67. DD-r²SCAN's missed by 0.13, HISS's by 0.18 and r²SCAN's by 0.28. Differences within a host missed by 0.14 eV, which is 90% of their mean size, though those over 0.2 eV had the right sign in 93% of pairs. The only three in oxides (Ga₂O₃ and ZnO) were all about 0.4 eV too shallow (34 to 71% of their depth). HSE06's gaps of GaN and AlN are 8% too narrow, and the other hybrids' 5 to 16% too wide. Oxides' gaps may be further off.", "relaxation_energies": "Missed. 20 were too large by 0.17 eV on average (53% of the measured mean), as an offset and not a factor, and the other hybrids' were larger still. In GaN about 0.07 eV of that comes from how the measured ones are defined. Changes within a host were good to 28%, and those over 0.1 eV had the right sign in 96% of pairs. Ten phonon energies were 37% too low, largely as they leave out the ions beyond the cell.", "light": "Missed. All 16 energies were too low, by 0.45 eV on average (17%; DD-r²SCAN's missed by 12% and HISS's by 11%) and by up to 1.3 in ZnO, though changes over 0.2 eV within a host all had the right sign. Ten widths in GaN were within 11% on average, but their order was unreliable.", "cross_sections": "Missed badly. 30 of 44 got a value. The 16 that release under three times their relaxation energy were off by a median factor of 10, and by up to 10⁵. The other 14 were off by a median factor of about 6,000, and by up to 10¹⁰ or more, nearly all too low, as were all 7 at attractive centres.", "barriers": "Missed. The cross-sections' own had a value for only 11, which missed by 0.02 eV on average, or as much as their size. Of the 16 classical barriers on the curves, 8 were under 0.1 eV, and the rest were 0.12 to 2.3 eV. So a high barrier or a small cross-section here doesn't show that the real capture is slow."}, "known_error": "A random sample, of 69 levels of 25 defects, was repeated in HSE06 in a cell about twice as large, at one k-point. In gaps over 2 eV the levels moved by 0.3% of the gap on average, the relaxation energies by 1.5% of their mean and the barriers by 5% of theirs. In narrower gaps those were 1.3%, 7% and 27%, the last mostly in a few cases. Cross-sections typically moved under twofold, but at worst by over 10⁵ (in Ge). By the later, fuller set of those repeats, about one in nine distances between the minima, and one in seven Huang–Rhys factors, moved by 10% or more. Searching 26 crossings in all coordinates changed their barriers by about 20% of their mean, and lowered 5 by over 0.1 eV. In a small cell, VASP's HSE06 repeated 172 sums of the two relaxation energies to 0.3% of their mean in the wider gaps, and to 0.5% in the narrower. In one more it ended in another electronic state, and was 55% higher. A barrier that rests on an extended curve is rough. Searching 61 defects again, with three times the random moves, found a lower state at 7 of their 183 stable charges (4%).", "definitions": "Q is the mass-weighted distance along the straight line from the higher charge's minimum (x = 0) to the lower's (x = 1). A charge's relaxation energy is its energy at the other's structure above its own minimum. Its phonon energy is from the cell's curvature along Q about that minimum, and its Huang–Rhys factor counts the phonons in its relaxation. A barrier on the curves is the least classical energy at which the two states meet, with the carrier at its band's edge. Tunnelling or a crossing off the line can make a real activation energy far lower, and a repulsive centre's field adds to it. Marcus's is (released − λ)²/4λ, for the mean relaxation energy λ, where the two are within twofold. A capture is inverted if it releases more than the final charge's relaxation energy. Light's energies are vertical ones, between the level and that band's edge. They're given where they lie in the gap and both charges keep the carrier on the defect, and don't show that it glows. A width is at half height, for a Gaussian. It takes one vibration along the line for all those in the cell, and so is narrower than they would give wherever soft and stiff ones both take part. A cross-section is for direct capture by many phonons alone, into one final structure, and is the coefficient over √(3kT/m), with the density-of-states mass. It leaves out capture through excited or hydrogen-like states, other vibrations, Auger capture and light, so a real one can be far larger. The carrier is taken to be in its band, though many oxides trap holes by themselves. A host's atom between the sites, with an empty site beside it, has sometimes just swung aside by about 1 Å, with its bonds whole. A small v is a vacancy.", "notes_with_values_in_HSE06_unless_they_name_another_method": ["Some of these results are doubtful; see the notes after them."], "band_gap_eV": {"HSE06": 2.24, "DD-r²SCAN": 2.49, "HISS": 2.63, "r²SCAN": 1.8}, "level_above_valence_band_eV": {"HSE06": 0.56, "DD-r²SCAN": 0.7, "HISS": 0.86, "r²SCAN": 0.29}, "distance_between_the_minima_u½Å": {"HSE06": 13.46, "DD-r²SCAN": 13.82, "HISS": 13.57, "r²SCAN": 13.87}, "longest_move_of_an_atom_Å": {"HSE06": 1.29, "DD-r²SCAN": 1.35, "HISS": 1.32, "r²SCAN": 1.35}, "part_of_each_relaxation_energy_from_ions_beyond_the_cell_eV": 0.04, "states": [{"charge": 1, "net_spin_μB": 1, "structure_in_HSE06": "A 4-fold site of Te is empty.", "relaxation_is_a_rough_one_from_an_extended_curve_in": "HSE06, DD-r²SCAN, HISS and r²SCAN", "relaxation_energy_eV": {"HSE06": 0.76, "DD-r²SCAN": 0.81, "HISS": 0.97, "r²SCAN": 0.67}, "phonon_energy_meV": {"HSE06": 7, "DD-r²SCAN": 8, "HISS": 8, "r²SCAN": 8}, "Huang_Rhys_factor": {"HSE06": 100.0, "DD-r²SCAN": 100.0, "HISS": 120.0, "r²SCAN": 85.0}}, {"charge": 0, "net_spin_μB": 0, "structure_in_HSE06": "A 4-fold site of Te is empty. Of the host's other atoms, these have drawn together: Zn–Zn from 4.32 to 2.55 Å.", "relaxation_energy_eV": {"HSE06": 1.3, "DD-r²SCAN": 1.36, "HISS": 1.32, "r²SCAN": 1.3}, "phonon_energy_meV": {"HSE06": 19, "DD-r²SCAN": 20, "HISS": 20, "r²SCAN": 20}, "Huang_Rhys_factor": {"HSE06": 70.0, "DD-r²SCAN": 68.0, "HISS": 67.0, "r²SCAN": 65.0}}], "electron_capture": {"reaction": "v_Te(+1) + e⁻ → v_Te(0)", "centre": "attractive", "energy_released_eV": {"HSE06": 1.68, "DD-r²SCAN": 1.79, "HISS": 1.77, "r²SCAN": 1.51}, "barrier_on_the_curves_eV": {"DD-r²SCAN": "not found, as the level stops moving", "HISS": "not found, as the level stops moving", "r²SCAN": 0.07}, "Marcus's_barrier_eV": {"HSE06": 0.1, "DD-r²SCAN": 0.11, "HISS": 0.08, "r²SCAN": 0.07}, "emitted_light_eV": {"HSE06": 0.38, "DD-r²SCAN": 0.43, "HISS": 0.45, "r²SCAN": 0.2}, "its_width_at_0_K_eV": {"HSE06": 0.13, "DD-r²SCAN": 0.12, "HISS": 0.12, "r²SCAN": 0.12}, "doubts_on_the_cross_section": "In r²SCAN the curves cross close to the minimum at which the coupling was taken, where a coupling that is linear in the move vanishes, so the cross-section may be off tenfold or more, mostly by being too small. An attractive centre often captures much faster through its hydrogen-like states.", "direct_multiphonon_cross_section_at_300_K_cm²": {"HSE06": 1.3e-16, "r²SCAN": 1.2e-14}, "in_HSE06": {"coupling_eV_per_u½Å": 0.026, "coupling_taken_at": "v_Te(+1)", "Sommerfeld_factor_at_300_K": 5.4, "coefficient_at_300_K_cm³_per_s": 4.6e-09, "cross_section_cm²": {"150 K": 3.1e-18, "450 K": 8e-16}, "its_activation_energy_near_300_K_eV": 0.13}}, "hole_capture": {"reaction": "v_Te(0) + h⁺ → v_Te(+1)", "centre": "neutral", "energy_released_eV": {"HSE06": 0.56, "DD-r²SCAN": 0.7, "HISS": 0.86, "r²SCAN": 0.29}, "barrier_rests_on_an_extended_curve_in": "HSE06, DD-r²SCAN, HISS and r²SCAN", "barrier_on_the_curves_eV": {"HSE06": 0.04, "DD-r²SCAN": 0.01, "HISS": 0.01}, "Marcus's_barrier_eV": {"HSE06": 0.05, "DD-r²SCAN": 0.03, "HISS": 0.02, "r²SCAN": 0.12}, "absorbed_light_that_frees_the_carrier_eV": {"HSE06": 1.87, "DD-r²SCAN": 2.06, "HISS": 2.19, "r²SCAN": 1.6}, "direct_multiphonon_cross_section_at_300_K_cm²": {"HSE06": 4.3e-15, "DD-r²SCAN": 1.3e-14, "HISS": 1.2e-14, "r²SCAN": 8.2e-17}, "its_range_among_the_hybrids_in_decades": 0.5, "in_HSE06": {"coupling_eV_per_u½Å": 0.0027, "coupling_taken_at": "v_Te(+1)", "Sommerfeld_factor_at_300_K": 1.0, "coefficient_at_300_K_cm³_per_s": 5.9e-08, "cross_section_cm²": {"150 K": 2.4e-15, "450 K": 4.6e-15}, "its_activation_energy_near_300_K_eV": 0.01}}, "agreement_between_methods": {"the_level_lies": {"in the gap's lower half": "HSE06, DD-r²SCAN, HISS and r²SCAN"}, "the_lower_barrier_on_the_curves_is": {"the hole's": "HSE06", "the electron's": "r²SCAN"}, "the_electron's_capture_is": {"inverted": "HSE06, DD-r²SCAN, HISS and r²SCAN"}, "the_hole's_capture_is": {"not inverted": "HSE06, DD-r²SCAN, HISS and r²SCAN"}, "range_of_λ_among_the_hybrids_as_percent_of_its_mean": 11}, "atoms_in_HSE06": {"orbital_that_takes_the_carrier": "By Löwdin's projections at x = 0.5 and one k-point, which can make like atoms differ, it has 35% on Zn1 (mostly s), 20% on Zn3 (mostly s), 6% on Te3 (mostly p) and 6% on Te2 (mostly p), and 3% on the half of the atoms that is furthest from the defect.", "bonds_and_near_distances_that_change_most_Å_from_+1_to_0": ["Zn1–Zn3 4.405 → 2.551", "Zn4–Zn3 5.080 → 4.312", "Zn2–Zn3 5.064 → 4.296", "Zn3–Te4 2.588 → 3.016", "Te1–Zn1 2.712 → 3.019", "Te5–Zn3 2.574 → 2.784", "Te6–Zn3 2.574 → 2.782", "Zn4–Zn1 4.429 → 4.311", "Te3–Zn1 2.709 → 2.782"], "shortest_distances_between_a_vacancy's_neighbours_Å": ["Zn–Zn 4.41 → 2.55 (4.32 in the perfect crystal)", "Zn–Zn 4.41 → 4.29 (4.32 in the perfect crystal)", "Zn–Zn 4.43 → 4.31 (4.32 in the perfect crystal)", "Zn–Zn 5.06 → 4.30 (4.32 in the perfect crystal)", "Zn–Zn 5.08 → 4.31 (4.32 in the perfect crystal)", "Zn–Zn 5.08 → 5.17 (4.32 in the perfect crystal)"], "columns": "atom | place at x = 0, in Å from the defect's middle | move to x = 1, in Å | moments at x = 0 and 1, in μB | Bader charges likewise", "nearest_atoms": ["Zn1 | -1.33 1.33 1.32 | 0.43 0.05 -0.43 | 0.44 0.00 | 0.33 0.38", "Zn2 | -1.81 -1.77 -1.77 | -0.01 -0.04 -0.06 | 0.05 0.00 | 0.61 0.62", "Zn3 | 1.77 1.81 -1.77 | -0.86 -0.43 0.86 | 0.05 0.00 | 0.61 0.38", "Zn4 | 1.78 -1.78 1.82 | 0.05 -0.03 0.01 | 0.05 0.00 | 0.62 0.63", "Te1 | -3.01 0.02 3.00 | 0.18 0.08 -0.18 | 0.06 0.00 | -0.63 -0.65", "Te2 | -0.02 3.01 3.00 | 0.01 0.01 -0.03 | 0.06 0.00 | -0.63 -0.65", "Te3 | -3.01 3.01 0.02 | 0.04 0.01 -0.01 | 0.06 0.00 | -0.63 -0.65", "Te4 | 3.06 -0.02 -3.06 | -0.22 0.12 0.22 | 0.01 0.00 | -0.63 -0.65", "Te5 | 3.07 3.09 0.05 | -0.10 -0.07 -0.06 | 0.01 0.00 | -0.63 -0.65", "Te6 | -0.05 3.09 -3.08 | 0.06 -0.07 0.10 | 0.01 0.00 | -0.63 -0.65"]}, "curves_in_HSE06": {"columns": "x | Q in u½Å | the cell's energy in eV above its own minimum, of v_Te(+1) | of v_Te(0). Brackets mark a point that the curve leaves out, as one charge's electrons are changing their state there or before it, and a dash one that wasn't obtained.", "points": ["-0.93 | -12.48 | 1.375 | (2.998)", "-0.70 | -9.36 | 0.757 | 2.429", "-0.46 | -6.24 | 0.317 | 1.925", "-0.23 | -3.12 | 0.071 | 1.549", "0.00 | 0.00 | 0.000 | 1.268", "0.10 | 1.35 | 0.010 | 1.156", "0.20 | 2.69 | 0.037 | 1.040", "0.30 | 4.04 | 0.077 | 0.915", "0.40 | 5.38 | 0.125 | 0.779", "0.50 | 6.73 | 0.182 | 0.631", "0.60 | 8.08 | 0.249 | 0.475", "0.70 | 9.42 | 0.330 | 0.317", "0.80 | 10.77 | 0.431 | 0.168", "0.90 | 12.11 | 0.552 | 0.051", "1.00 | 13.46 | (0.668) | 0.000", "1.18 | 15.82 | (0.990) | 0.281", "1.24 | 16.74 | (1.356) | 0.646", "1.33 | 17.89 | – | 1.476", "1.40 | 18.86 | – | 2.692"]}, "host_crystal": {"primitive_cell_Å": ["3.0570 -3.0570 0.0000", "-3.0570 0.0000 -3.0570", "3.0570 3.0570 0.0000"], "supercell_matrix": [[-3, -6, -3], [-3, 0, 3], [-3, 0, -3]], "nearest_image_Å": 18.3, "means_over_directions_in_r²SCAN": {"optical_permittivity": 7.84, "static_permittivity": 10.5, "mean_longitudinal_optical_phonon_meV": 25}, "masses_of_one_band_and_valley_in_HSE06": {"electron": {"density_of_states": 0.12, "harmonic_mean": 0.12}, "hole": {"density_of_states": 0.73, "harmonic_mean": 0.23}}}, "notes_on_the_results": {"notes_with_values_in_HSE06_unless_they_name_another_method": ["v_Te(+1) is never the lowest charge (a negative U), by at least 0.50 eV: +2 and 0 are equal at 1.06 eV from the valence band's edge.", "In HSE06, DD-r²SCAN, HISS and r²SCAN an atom moves by over 0.6 Å, so one straight vibration describes the change only roughly.", "In DD-r²SCAN and HISS the level stops moving along the line before it reaches the conduction band. An excited state, which an extended curve may follow, or other motions could still take it there, so this doesn't show that electrons are captured slowly."]}, "run_times": ["HSE06 relaxation and search for lower electronic states in our DFT code, 3 runs (215 atoms): 33 to 64 s each on one H100.", "HSE06 in our DFT code: both charges' relaxations, the points of both curves, and the searches for lower electronic states (215 atoms): 422 s on one H100.", "HSE06 relaxation of the perfect supercell, and band edges in the primitive cell, in our DFT code (216 atoms): 14 s on one H100.", "HSE06 electron–phonon couplings with the band edges in our DFT code (215 atoms): 206 s on one H100.", "DD-r²SCAN in our DFT code: both charges' relaxations, the points of both curves, and the searches for lower electronic states (215 atoms): 1,040 s on one H100.", "DD-r²SCAN relaxation of the perfect supercell, and band edges in the primitive cell, in our DFT code (216 atoms): 34 s on one H100.", "HISS in our DFT code: both charges' relaxations, the points of both curves, and the searches for lower electronic states (215 atoms): 466 s on one H100.", "HISS relaxation of the perfect supercell, and band edges in the primitive cell, in our DFT code (216 atoms): 26 s on one H100.", "r²SCAN in our DFT code: both charges' relaxations, the points of both curves, and the searches for lower electronic states (215 atoms): 6,171 s on 32 vCPUs (AMD EPYC 9755).", "r²SCAN relaxation of the perfect supercell, and band edges in the primitive cell, in our DFT code (216 atoms): 102 s on 32 vCPUs (AMD EPYC 9755)."]}